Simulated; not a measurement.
{"formula": "SrEr2S4", "space_group": "Pnma", "property": "surface energy and band edges", "of": {"face": "(0 0 1)", "termination": "S, with S at 0.63 Å and Sr at 0.76 Å beneath it as cut"}, "method": {"name": "r²SCAN on a slab, with HSE06 for the band edges that are marked so", "program": "our DFT code", "known_error": "In our tests on ten faces, ionisation energies were on average 0.4 eV off in HSE06 and 0.8 in r²SCAN, and up to 1.1 and 1.7 too low (MgO), and seven faces' affinities 0.3 and 0.4 eV off on average, and up to 0.9 and 1.2; the surface energy is untested."}, "notes": ["The band edges are the crystal's own, and leave out the face's states in the gap.", "The cut breaks 12.7 Sr–S (3.11 to 3.29 Å) and 4.2 Er–S (2.69 Å) bonds per nm², for the two new faces together.", "The band edges leave out the 4f levels of Er, which may really lie in the gap and set the ionisation energy or the affinity.", "The slab is bare and stoichiometric. A learned potential (PET-OMat) chose its cut and starting positions, from which r²SCAN relaxed it, with its middle held. A reconstruction may have been missed.", "The remaining notes are on the crystal's structure and ground state.", "Er is calculated as trivalent, with its 4f electrons held in the core, so their moment and levels are left out. Its PAW file is pslibrary's, regenerated with an added f projector that was set by agreement with VASP.", "The gap in r²SCAN is usually too narrow, but the 4f levels that are left out, above all Pr's and Tb's, can really lie inside a wide gap, and make the real one narrower still."], "structure": {"cell": {"a": 11.975, "b": 3.95, "c": 14.222}, "sites": [["Sr", "4c", 0.2412, 0.25, 0.1627], ["Er", "4c", 0.0649, 0.25, 0.3895], ["Er", "4c", 0.0819, 0.25, 0.8999], ["S", "4c", 0.0867, 0.25, 0.5773], ["S", "4c", 0.2941, 0.25, 0.8288], ["S", "4c", 0.3722, 0.25, 0.5276], ["S", "4c", 0.475, 0.25, 0.2841]], "relaxed_in": "r²SCAN", "starting_structure": "a calculated one from the Materials Project", "slab": {"atoms": 56, "thickness_A": 28.4, "surface_cell": {"a": 3.95, "b": 11.97, "gamma": 90.0}}}, "values": {"surface_energy_J_per_m2": 0.73, "ionisation_energy_eV": 6.01, "electron_affinity_eV": 3.81, "ionisation_energy_hse06_eV": 6.37, "electron_affinity_hse06_eV": 3.65, "gap_at_face_eV": 2.08, "filled_surface_states_above_valence_top_eV": 0.13, "tensile_surface_stress_averaged_over_directions_N_per_m": 0.4, "outer_atoms_move_out_from_slab_middle_A": {"S": -0.05}}, "ground_state": {"method": "r²SCAN", "program": "our DFT code", "energy_above_hull_meV_per_atom": 0, "magnetic_order_without_4f_moments": "none"}, "run_times": {"this_property": ["The learned potential PET-OMat, first guess at the structure, which DFT may not use (28 atoms): 12 s on 4 vCPUs (Intel Xeon).", "The learned potential PET-OMat, screening and relaxations of candidate slabs, 3 runs (at most 128 atoms): from 45 s (1 face) to 7.2 min (13 faces) on 16 vCPUs (AMD EPYC), summing to 10 min.", "Our DFT code, r²SCAN relaxation in a fixed cell, 6 runs (cell with vacuum): from 23 s (28 atoms, 10 k-points, 5 steps) to 1.7 min (84 atoms, 5 k-points, 7 steps) on 16 vCPUs (AMD EPYC), summing to 5.3 min.", "Our DFT code, r²SCAN single point, 7 runs (28 atoms): from 35 s (4 k-points, cell with vacuum) to 67 s (12 k-points, cell with vacuum) on 4 vCPUs (AMD EPYC), summing to 5.6 min.", "Our DFT code, r²SCAN single point, 5 runs (12 k-points, cell with vacuum): from 30 s (56 atoms) to 1.8 min (84 atoms) on 16 vCPUs (AMD EPYC), summing to 5.8 min.", "Our DFT code, r²SCAN single point with band energies, 3 runs (12 k-points, cell with vacuum): from 76 s (56 atoms, bands at 21 k-points) to 3.2 min (84 atoms, bands at 15 k-points) on 16 vCPUs (AMD EPYC), summing to 5.9 min.", "Our DFT code, r²SCAN single point with band energies (28 atoms, 12 k-points, bands at 1 k-point): 19 s on 4 vCPUs (AMD EPYC).", "Our DFT code, HSE06 single point (28 atoms, 12 k-points): 2.0 min on 32 vCPUs (AMD EPYC).", "Our DFT code, HSE06 single point, 2 runs (28 atoms, cell with vacuum): 3.5 min (4 k-points) and 9.4 min (8 k-points) on 16 vCPUs (AMD EPYC).", "Together these used 12 vCPU-hours.", "These runs were for 3 cuts of its faces together."]}}